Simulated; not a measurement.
{"step": "Rh(CH2CHCH2)(CO)2* → Rh(CH2CHCH2)(CO)* + CO*", "face": "MnP-type RhSi(011)", "about": "Part of a network of reactions for the thermal atomic layer deposition of RhSi on itself. The slab was cut from the crystal at rev-vdW-DF2's lattice (a = 5.570, b = 3.107, c = 6.393 Å), and is 7.0 Å thick, with its lowest 50% of atoms held and Si outermost. In rev-vdW-DF2 it had the lowest surface energy of 38 endings of 9 low-index faces that aren't polar, each in its smallest cell, at chemical potentials midway between those of the film's equilibria with its two neighbouring solids. In rev-vdW-DF2's tests of this slab with Cl, CO and an adatom, a finer k-mesh than the energies' moved an energy of adsorption by up to 0.02 eV (1.2%), and more held layers by 0.05 eV (3.8%), where the percentages are of those energies' mean size. The film is taken to be this form of the crystal, though it may grow in another, or be amorphous.", "method": "Plane-wave PAW DFT in our DFT code. rev-vdW-DF2 made the structures and vibrations, from starts that learned potentials proposed, and r²SCAN+rVV10, optB88-vdW and RPBE are single points on those structures. optB88-vdW is close kin to rev-vdW-DF2, so their agreement shows little, and RPBE has no dispersion, so it binds large fragments too weakly. A star marks what is adsorbed. Each fragment is alone in its cell on a clean face, where a film that grows is crowded and rough. Energies are electronic, with no zero-point energy unless they say so. The slab is Rh48Si48, with its lowest 48 atoms held, in a cell of 1.58 nm² by 25 Å, with a dipole correction. Its k-mesh is 2×2 shifted for structures and 2×2 shifted for energies, which are extrapolated from a Gaussian smearing of 0.2 eV. Each energy had a search for lower electronic states. rev-vdW-DF2's also tested for a magnet, and the other methods have spin only where it found one. Wavenumbers are with the slab held still, so by the reduced mass the stretch of a bond to one of its atoms is too low, by up to about half where that atom is much the lighter. Reactants and products are each at their lowest found, and apart, from runs that aren't among those timed here. For a metal complex that any cycle doses, a whole silane, H2, O2, O3 and N2O, that is only among the forms in which it lands from the gas. Free molecules and solids were relaxed in rev-vdW-DF2 too, in cells and meshes of their own, and each method has one cutoff for them and the slab. Atoms count as bonded within 1.22 times the sum of their covalent radii plus 0.1 Å, and hollows of different stacking aren't told apart.", "search": "The learned potential PET-MAD began 18 scans and 40 guesses with the bonds half made, and refined the lowest, which it also tried at 24 other places. Another learned potential climbed from 32 copies of the lowest tops. DFT tried 3 of the lowest paths, and a lower one may exist. Moves between sites and conformers are taken to be faster than the step. One calculator jumped between all these structures, which is the likely cause of any warning on its trajectory's energy.", "known_errors": ["Against 15 barriers of small molecules on Ru, Rh, Ir and NiAl, derived from measurements (three are those of functionals that match molecular beams, one of them RPBE), the mean absolute error was 0.41 eV (46% of the mean size) in rev-vdW-DF2, 0.50 (55%) in r²SCAN+rVV10, 0.35 (39%) in optB88-vdW and 0.16 (18%) in RPBE. On average rev-vdW-DF2 put the 7 from the gas 0.56 eV (77%) too low, the 5 splittings on the surface 0.29 eV (31%) too low and the 3 recombinations 0.28 eV (22%) too high. In rev-vdW-DF2, 29 differences between them of over 0.2 eV (0.87 on average) were 58% off, and 86% had the right sign. So rev-vdW-DF2 missed our pass mark (0.2 eV and 25%, with differences under 50% off and 85% right in sign). RPBE met it. Trends between faces are barely tested. No measured case had a halogen, a precursor or a large ligand, or was on Mo or a silicide.", "In all 26 whole reactions that were checked against tabulated enthalpies (of metal halides, carbonyls and RuO₄), all four methods put the way from the gaseous precursor to the film too far uphill, by a mean 1.6 to 1.9 eV a molecule (47% to 57% of the mean size). Their spread doesn't show this error, and how it's shared among the steps is unknown.", "A random 162 steps were searched again on PET-MAD alone, about three times as hard and from another seed. In rev-vdW-DF2 its top was over 0.1 eV lower (about 14% of a typical barrier) in 24, and that much higher in 11. Only 10 of the lower ones were converged saddles that lead to the products, and those were at most 0.5 eV lower.", "As a test of the program alone, VASP made r²SCAN+rVV10 single points on the same structures for 1099 steps of smaller fragments without spin. Its barriers differed from our DFT code's by a mean 0.004 eV (0.6% of their mean size), and by at most 0.03."], "outcome": "The top is a saddle that was converged on DFT's forces, with a negative curvature along its mode. DFT relaxations from its two sides gave the structures before and after it. Those could stop at 0.05 eV/Å, so either may be a shelf and no true minimum. The Rh–C distance is already 2.80 Å in the minimum before this saddle, which is past what counts as a bond. DFT also followed that first stretch, and its top lies 0.42 eV lower in rev-vdW-DF2.", "top_above_the_reactants_eV": {"rev-vdW-DF2": 0.5, "r²SCAN+rVV10": 0.57, "optB88-vdW": 0.42, "RPBE": 0.41, "range": "0.16 eV, 34% of their mean size (0.15 eV without RPBE)"}, "top_above_the_free_molecule_eV": {"rev-vdW-DF2": -2.33, "r²SCAN+rVV10": -2.58, "optB88-vdW": -2.31, "RPBE": -0.63, "range": "1.95 eV, 99% of their mean size (0.27 eV without RPBE)", "signs": "agree"}, "reaction_energy_eV": {"rev-vdW-DF2": -0.21, "r²SCAN+rVV10": -0.16, "optB88-vdW": -0.3, "RPBE": -0.4, "range": "0.24 eV, 90% of their mean size (0.14 eV without RPBE)", "signs": "agree"}, "rates": {"about": "By transition-state theory, at kT/h over the highest in free energy of the top and the two sides, with no tunnelling, diffusion or count of equivalent paths. Where two fragments meet, a constant is per site, and is to be multiplied by both coverages. The adsorbate's atoms vibrate harmonically on a rigid slab, with imaginary modes and those under 50 cm⁻¹ raised to that, which understates the entropy of what is loosely bound.", "°C": [200, 300, 400], "forward": {"rev-vdW-DF2_zero_point_change_to_the_top_eV": -0.05, "rev-vdW-DF2_prefactor_over_the_top_at_300_°C_per_s": "1.7e+13", "log10_rate_constant_per_s": {"rev-vdW-DF2": [8.4, 9.3, 10.0], "r²SCAN+rVV10": [7.6, 8.6, 9.4], "optB88-vdW": [9.2, 10.0, 10.5], "RPBE": [9.4, 10.1, 10.6], "range": [1.8, 1.5, 1.2], "range_without_RPBE": [1.6, 1.4, 1.1]}}, "backward": {"rev-vdW-DF2_zero_point_change_to_the_top_eV": -0.01, "rev-vdW-DF2_prefactor_over_the_top_at_300_°C_per_s": "1.8e+12", "log10_rate_constant_per_s": {"rev-vdW-DF2": [4.8, 6.1, 7.0], "r²SCAN+rVV10": [4.5, 5.9, 6.9], "optB88-vdW": [4.6, 6.0, 6.9], "RPBE": [3.7, 5.2, 6.3], "range": [1.1, 0.9, 0.7], "range_without_RPBE": [0.3, 0.2, 0.1]}}, "from_the_gas": {"about": "Of an ideal gas that is trapped at every collision, and then either leaves or takes this step, on 15 sites a nm².", "collisions_per_site_and_s_at_10_Pa": [5700.0, 5200.0, 4800.0], "log10_chance_per_collision": {"rev-vdW-DF2": [0.0, 0.0, 0.0], "r²SCAN+rVV10": [0.0, 0.0, 0.0], "optB88-vdW": [0.0, 0.0, 0.0], "RPBE": [-0.2, -0.9, -1.6], "range": [0.2, 0.9, 1.6], "range_without_RPBE": [0.0, 0.0, 0.0]}}}, "in_rev-vdW-DF2": {"apart": {"Rh(CH2CHCH2)(CO)2*": "Rh to 4 Rh and 2 Si; C to 1 Si; C to 1 Rh (×2)", "Rh(CH2CHCH2)(CO)*": "Rh to 4 Rh and 2 Si; C to 1 Si", "CO*": "C to 2 Rh"}, "along_the_path": {"before": {"eV_against_the_top_on_the_structures_mesh": -0.42, "parting_Rh1–C12_Å": 2.8, "bonded": "Rh to 4 Rh and 2 Si; C to 1 Si; C to 1 Rh (×2)"}, "top": {"eV_against_the_top_on_the_structures_mesh": 0.0, "parting_Rh1–C12_Å": 4.05, "bonded": "Rh to 4 Rh and 2 Si; C to 1 Si; C to 2 Rh"}, "after": {"eV_against_the_top_on_the_structures_mesh": -0.5, "parting_Rh1–C12_Å": 5.43, "bonded": "Rh to 4 Rh and 2 Si; C to 1 Si; C to 2 Rh"}}, "at_the_top": {"bonds_to_the_slab_Å": {"Rh1–Si(s)": [2.34, 2.52], "Rh1–Rh(s)": [2.74, 2.85, 2.94, 3.05], "C2–Si(s)": [1.95], "C12–Rh(s)": [1.97, 2.36]}, "own_bonds_Å": {"Rh1–C5": 2.43, "C2–C5": 1.5, "Rh1–C7": 2.28, "C5–C7": 1.39, "Rh1–C10": 1.86, "C10–O11": 1.16, "C12–O13": 1.17}, "bader_charge_e": -1.08, "bader_charges_e": {"Rh1": -0.06, "C2": -0.59, "C5": -0.07, "C7": -0.09, "C10": 0.93, "O11": -1.13, "C12": 0.83, "O13": -1.1}, "work_function_eV": {"clean": 4.84, "with_it": 4.72}, "d_band_centre_of_the_bonded_atoms_when_clean_eV": -2.06, "largest_move_of_a_slab_atom_Å": 0.36, "wavenumbers_cm-1": "91i 59 74 89 106 118 144 151 165 179 200 295 334 344 352 371 376 394 486 551 684 709 878 909 943 994 1071 1159 1251 1362 1393 1498 1849 1933 2914 2986 3040 3066 3128", "structure_Å": "Rh1 0.00 0.00 1.06; C2 2.40 -1.85 2.21; H3 2.89 -0.96 2.65; H4 2.80 -2.75 2.70; C5 0.90 -1.80 2.40; H6 0.36 -2.69 2.07; C7 0.18 -0.89 3.15; H8 0.69 -0.15 3.77; H9 -0.85 -1.12 3.42; C10 0.89 1.46 1.78; O11 1.42 2.27 2.42; C12 -2.63 -3.08 1.09; O13 -2.28 -3.17 2.20; Si(s) -0.16 -0.17 -1.46; Rh(s) 0.06 2.18 -0.78; Rh(s) 0.59 -2.34 -0.82; Rh(s) -2.12 -1.37 -0.46; Rh(s) 2.15 0.26 -0.61; Si(s) -1.95 1.02 0.25; Si(s) 2.77 -1.91 0.30; Rh(s) -3.69 -3.74 -0.43"}}, "run_times": ["a search for a fragment's poses with the learned potential PET-MAD (109 atoms): 1,769 s on 16 vCPUs (AMD EPYC).", "a search for a step's saddles with the learned potential PET-MAD (109 atoms): 2,290 s on 16 vCPUs (Intel Xeon).", "rev-vdW-DF2 search for a saddle and its ends in our DFT code, with the learned potential PET-MAD choosing the steps, 3 runs (109 atoms): 451 to 1,312 s each on 16 vCPUs (AMD EPYC).", "rev-vdW-DF2 relaxation of a slab in our DFT code (96 atoms): 34 s on 16 vCPUs (AMD EPYC).", "rev-vdW-DF2 single point on a slab in our DFT code, with a search for lower electronic states, 3 runs (96 to 109 atoms): 30 to 276 s each on 16 vCPUs (AMD EPYC).", "r²SCAN+rVV10 single point on a slab in our DFT code, with a search for lower electronic states, 2 runs (96 to 109 atoms): 138 to 211 s each on 16 vCPUs (AMD EPYC).", "optB88-vdW single point on a slab in our DFT code, with a search for lower electronic states, 2 runs (96 to 109 atoms): 26 to 43 s each on 16 vCPUs (AMD EPYC).", "RPBE single point on a slab in our DFT code, with a search for lower electronic states, 2 runs (96 to 109 atoms): 19 to 44 s each on 16 vCPUs (AMD EPYC, Intel Xeon).", "searches for saddles and their ends with a learned potential, and not DFT (109 atoms): 17 s on one shared H100.", "rev-vdW-DF2 force constants of an adsorbate by finite differences in our DFT code, 3 runs (109 atoms): 725 to 1,651 s each on 16 vCPUs (AMD EPYC, Intel Xeon)."]}